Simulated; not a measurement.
{"formula": "Ba2Ag2NiO2Se2", "space_group": "I4/mmm", "property": "phonon spectrum", "method": {"name": "harmonic phonons by finite displacements in r²SCAN", "program": "Our DFT code for the forces and phonopy 4.13 for the interpolation, with our own scripts for the force constants and sums", "known_error": "In our tests of r²SCAN, 11 of 136 crystals with a measured structure had an imaginary mode, and in 7 crystals whose lowest mode was at 20i to 73i cm⁻¹, VASP's lay within 9 cm⁻¹ of it."}, "notes": ["The force constants are from frozen waves at 8 distinct wavevectors, on a superlattice that is at least 11 Å across.", "Its magnetic state has less symmetry than its space group, as has any distortion that comes with it, which can split modes, and where it makes two kinds of one named point, the softer is listed.", "The LO–TO splitting is from Born charges and ε∞ found by perturbation theory in our DFT code with PBEsol+U, on the crystal as relaxed in PBEsol+U, with a U of 6.2 eV on Ni, so the longitudinal modes and the highest frequency are less sure than the rest.", "The optical frequencies at Γ are without the shift of the longitudinal modes.", "The zone's boundary is listed only where a wave doubles the cell.", "A negative frequency is an imaginary one.", "Wavevectors q are in the reciprocal axes of the conventional cell.", "The remaining notes are on the crystal's structure and ground state.", "r²SCAN can choose the wrong magnetic order, or give one to a crystal that really has none."], "caution": "Some of these results are doubtful; see the notes after them.", "values": {"has_imaginary_modes": true, "most_imaginary_frequency_cm-1": -13, "most_imaginary_at": "Γ", "highest_frequency_cm-1": 446, "optical_frequencies_at_gamma_cm-1": [-13, 50, 50, 64, 64, 71, 93, 93, 105, 122, 122, 130, 138, 146, 146, 155, 155, 168, 244, 274, 274, 346, 359, 359], "highest_longitudinal_frequency_at_gamma_cm-1": 405, "frequencies_at_zone_boundary_cm-1": {"q = (1/2, 0, 1/2)": [10, 57, 64, 64, 68, 69, 74, 78, 90, 94, 116, 125, 126, 131, 132, 139, 142, 160, 161, 172, 203, 262, 281, 307, 315, 370, 375], "q = (0, 0, 1)": [33, 33, 37, 37, 44, 51, 71, 73, 73, 84, 84, 92, 125, 125, 144, 144, 146, 156, 156, 159, 166, 244, 274, 274, 359, 359, 397], "q = (1/2, 1/2, 0)": [46, 46, 56, 56, 66, 74, 90, 100, 100, 102, 103, 105, 128, 147, 159, 160, 160, 160, 160, 161, 228, 228, 236, 242, 242, 410, 446]}, "dispersion_cm-1": {"(ζ, 0, 0)": {"ζ = 0": [-13, 0, 0, 0, 50, 52, 64, 64, 71, 93, 93, 105, 122, 130, 131, 138, 146, 146, 155, 164, 168, 244, 274, 340, 346, 359, 360], "ζ = 1/4*": [-35, 43, 45, 53, 68, 69, 74, 76, 88, 89, 98, 112, 124, 127, 136, 141, 145, 154, 159, 162, 183, 246, 281, 319, 346, 359, 368], "ζ = 1/2*": [9, 58, 64, 64, 68, 70, 72, 79, 90, 94, 116, 125, 126, 131, 132, 140, 142, 160, 161, 172, 203, 262, 281, 307, 315, 370, 375], "ζ = 1": [33, 33, 37, 37, 44, 51, 71, 73, 73, 84, 84, 92, 125, 125, 144, 144, 146, 156, 156, 159, 166, 244, 274, 274, 359, 359, 397]}, "(ζ, ζ, 0)": {"ζ = 0": [-13, 0, 0, 0, 50, 52, 64, 64, 71, 93, 93, 105, 122, 130, 131, 138, 146, 146, 155, 164, 168, 244, 274, 340, 346, 359, 360], "ζ = 1/8*": [-28, 27, 32, 50, 54, 68, 69, 75, 75, 92, 98, 104, 128, 129, 134, 147, 148, 148, 155, 163, 172, 244, 262, 332, 342, 358, 380], "ζ = 1/4*": [16, 40, 60, 60, 63, 68, 75, 76, 94, 97, 113, 113, 126, 139, 143, 144, 151, 152, 153, 183, 193, 228, 243, 299, 301, 382, 420], "ζ = 1/2": [46, 46, 56, 56, 66, 74, 90, 100, 100, 102, 103, 105, 128, 147, 159, 160, 160, 160, 160, 161, 228, 228, 236, 242, 242, 410, 446]}, "(0, 0, ζ)": {"ζ = 0": [0, 0, 0, 50, 50, 53, 64, 64, 71, 93, 93, 105, 122, 122, 138, 146, 146, 155, 155, 157, 168, 244, 274, 274, 359, 359, 405], "ζ = 1/2*": [19, 19, 27, 45, 45, 54, 68, 68, 71, 89, 89, 98, 124, 124, 143, 145, 145, 156, 156, 158, 167, 244, 274, 274, 359, 360, 401], "ζ = 1": [33, 33, 37, 37, 44, 51, 71, 73, 73, 84, 84, 92, 125, 125, 144, 144, 146, 156, 156, 159, 166, 244, 274, 274, 359, 359, 397]}}, "density_of_states": {"bin_width_cm-1": 25, "percent_of_modes": [1, 5, 17, 13, 8, 15, 12, 3, 3, 4, 3, 3, 2, 1, 3, 3, 1, 1], "percent_imaginary": 0.8}, "mean_frequency_cm-1": null, "zero_point_energy_meV_per_atom": null, "vibrational_entropy_J_per_K_mol_atoms": null, "isochoric_heat_capacity_J_per_K_mol_atoms": null}, "structure": {"cell": {"a": 4.218, "c": 20.013}, "sites": [["Ag", "4d", 0, 0.5, 0.25], ["Ba", "4e", 0, 0, 0.4143], ["Ni", "2a", 0, 0, 0], ["O", "4c", 0, 0.5, 0], ["Se", "4e", 0, 0, 0.161]], "relaxed_in": "r²SCAN", "starting_structure": "a calculated one from the Open Quantum Materials Database"}, "ground_state": {"method": "r²SCAN", "program": "our DFT code", "energy_above_hull_meV_per_atom": 62, "magnetic_order": "antiferromagnetic"}, "notes_on_the_results": {"notes": ["There are imaginary modes at 1 of the 8 wavevectors that were calculated. The lowest calculated mode is 13i cm⁻¹ at Γ. It has 60% of its kinetic energy on Ni and 25% on Se, and moves the atoms mostly along c. Ni moves furthest. So the crystal would probably distort at 0 K, unless zero-point motion prevents it. Heat can make such a structure stable, which harmonic phonons can't show. The interpolation between the waves goes down to 35i cm⁻¹, which may be its own error.", "The sums over the modes don't count as values, since they need every mode to be real. With every imaginary mode, which is 0.8% of all, taken as a real one of the same size, the sums over the zone give a mean frequency of 153 cm⁻¹, a zero-point energy of 28.5 meV per atom, and at 298 K an entropy of 38.5 and a heat capacity of 23.5 J/(K·mol of atoms).", "The forces are those of its calculated antiferromagnetic order at 0 K.", "The dispersion's lines are in the reciprocal axes of the conventional cell, and run from Γ up to the wave that doubles the primitive cell. A point with * is interpolated, which is least sure for the lowest branches, and can make a real mode imaginary. At ζ = 0 the longitudinal modes have their shift for that direction. A mode with * that lies below the lowest calculated one may be the interpolation's own error. The moments make some equivalent directions unlike. Each line is only one of those, and its indices don't say which. Here the interpolation may well make the lowest modes too soft.", "The remaining notes are on the crystal's structure and ground state.", "Without a U, the gap in r²SCAN of a compound with moments on an open d shell can be several times too narrow."]}, "run_times": {"this_property": ["Our DFT code, r²SCAN single point, 30 runs (spin-polarised): from 40 s (18 atoms, 160 k-points) to 7.2 min (36 atoms, 80 k-points) on 16 vCPUs (AMD EPYC), summing to 97 min.", "Our DFT code, r²SCAN single point, 32 runs (36 atoms, 80 k-points, spin-polarised): 2.8 to 4.7 min each on 16 vCPUs (AMD EPYC), summing to 2.0 h.", "Our DFT code, PBEsol+U single point (18 atoms, 36 k-points, spin-polarised): 19 s on 4 vCPUs (AMD EPYC).", "Our DFT code, PBEsol+U search for the lowest filling of the orbitals, 2 runs (18 atoms, 15 k-points, spin-polarised, light settings): 6 to 74 s each on 4 vCPUs (AMD EPYC).", "Our DFT code, PBEsol+U single point, 7 runs (18 atoms, spin-polarised): from 11 s (20 k-points, light settings) to 22 s (36 k-points) on 4 vCPUs (AMD EPYC), summing to 1.8 min.", "Our DFT code, PBEsol+U single point, 2 runs (18 atoms, 160 k-points, spin-polarised): 15 to 22 s each on 16 vCPUs (AMD EPYC).", "Our DFT code, PBEsol+U relaxation (18 atoms, 75 k-points, spin-polarised, 6 steps): 36 s on 16 vCPUs (AMD EPYC).", "Our DFT code, PBEsol+U single point with band energies, 2 runs (18 atoms, 160 k-points, spin-polarised): 20 s (bands at 4 k-points) and 39 s (bands at 83 k-points) on 16 vCPUs (AMD EPYC).", "Our DFT code, PBEsol+U DFPT permittivity and Born charges with their ground state (18 atoms, 160 k-points, 600-point k-mesh for the density and further k-points of its own for the field's response, spin-polarised): 27 min on 32 vCPUs (Intel Xeon).", "phonopy, phonon spectrum and thermal properties from given force constants (9 atoms): 2 s on 4 vCPUs (AMD EPYC).", "phonopy, phonon density of states from given force constants (9 atoms): 3 s on 4 vCPUs (AMD EPYC).", "phonopy, phonon dispersion from given force constants (9 atoms): 2 s on 4 vCPUs (AMD EPYC).", "Together these used 72 vCPU-hours."]}}